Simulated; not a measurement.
{"formula": "TlH2PO3Se", "space_group": "Cm", "property": "refractive index and optical absorption", "method": {"name": "r²SCAN by independent particles, moved to HSE06's gap, without excitons, local fields, phonons or spin–orbit coupling", "program": "dft", "known_error": "In our tests on 54 crystals with direct gaps over 1.2 eV, it missed the refractive index measured below the gap by 3% on average, while Abbe numbers were about a quarter too high, and absorption near the edge was often only half the measured."}, "notes": ["Local fields, which are strong in a molecule or a molecular ion, would lower the index most along its bonds, and can halve the birefringence. If p, d or f levels of Tl form a band edge, spin–orbit coupling mixes them, which can shrink the spread between polarisations.", "The onsets share the error of HSE06's gap. In our tests on 56 compounds of Tl, Pb or Bi, HSE06 without spin–orbit coupling missed the measured gap by 0.5 eV on average, and was usually too wide.", "Coordinates of k are in the reciprocal axes of the conventional cell.", "The remaining notes are on the crystal's structure and ground state.", "The gap in r²SCAN is typically 20 to 30% too narrow, by our tests.", "With spin–orbit coupling a gap in r²SCAN is usually too narrow, so it needn't be nearer the real one than the gap without."], "caution": "Some of these results are doubtful; see the notes after them.", "values": {"refractive_index_at_long_wavelengths": 2.02, "electronic_permittivity": 4.07, "refractive_index_at_589_nm": 2.1, "refractive_index_at_589_nm_by_polarisation": {"at 41° from c": 1.99, "along b": 2.13, "at 24° from a": 2.17}, "birefringence_at_long_wavelengths": 0.145, "birefringence_at_589_nm": 0.175, "abbe_number": 17, "onset_of_direct_absorption_at_1_per_μm_eV": 3.92, "onset_above_band_gap_eV": 0.01, "onset_of_direct_absorption_at_10_per_μm_eV": 4.31, "direct_absorption_at_589_nm_per_μm": 0, "efficiency_of_an_ideal_solar_cell_0.5_μm_thick_by_direct_absorption_percent": 0.1}, "structure": {"cell": {"a": 6.543, "b": 6.445, "c": 6.258, "beta": 106.92}, "sites": [["Tl", "2a", 0, 0, 0], ["H", "4b", 0.1498, 0.1948, 0.5536], ["P", "2a", 0.4803, 0, 0.4812], ["O", "2a", 0.244, 0, 0.47], ["O", "4b", 0.0876, 0.3085, 0.6271], ["Se", "2a", 0.5354, 0, 0.1582]], "relaxed_in": "r²SCAN", "starting_structure": "a calculated one from the Open Quantum Materials Database"}, "ground_state": {"method": "r²SCAN", "program": "dft", "energy_above_hull_meV_per_atom": 12, "magnetic_order": "none"}, "notes_on_the_results": {"notes": ["Every transition is moved up by 0.41 eV, which makes the least direct gap 3.90 eV, as in HSE06. That is also its band gap.", "The transition across r²SCAN's least direct gap, at the zone-boundary point k = (0.5, 0.5, 0), is allowed: its Kane energy 2|p|²/m is 1.74 eV, as a mean over polarisations.", "Some polarisation reaches 1 per μm at 3.90 eV, and at 4.17 eV all of them do, a spread of 0.27 eV. The first polarisation lies along b and the last nearly perpendicular to the ab plane, 90° apart.", "Up to 11 eV, the mean ε₂, smoothed by 0.1 eV, has 7 peaks, of which the lowest in energy and the most prominent are 5.6 at 4.7 eV, 5.4 at 5.3 eV, 5.0 at 6.8 eV and 5.1 at 7.6 eV.", "Spin–orbit coupling, which is left out, narrows the least direct gap by 0.27 eV, and may move the onsets by as much."]}, "run_times": {"this_property": ["HSE06 single point with band energies, 2 runs (8 atoms, 45 k-points): 9 s (bands at 1 k-point) and 12 s (bands at 7 k-points) on 16 vCPUs (Intel Xeon).", "r²SCAN single point with independent-particle optics (8 atoms, 147 k-points, 54 bands, k·p interpolation between the k-points): 42 s on 4 vCPUs (Intel Xeon).", "r²SCAN single point with independent-particle optics (8 atoms, 147 k-points, 1 k-point for the optics, 14 empty bands): 20 s on 4 vCPUs (Intel Xeon).", "Together these used 9.7 vCPU-minutes."]}}